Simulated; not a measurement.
{"material": "amorphous SiO₂/largely crystalline HfO₂ with an oxide layer of 75% Na and 25% Ga", "family": "dipole layers between amorphous silica and largely crystalline hafnia", "design": {"dopant": "Ga", "codopant": "Na", "share": 75}, "added_cations_1e14_per_cm2": {"Ga": 1.81, "Na": 5.44}, "method": "Learned potentials made this structure. NEP89 quenched the two films, and PET-MAD relaxed them, and then, with every mass set to 25 u, melted the middle of the stack at 5000 K, held it at 3200 K for 4.5 ps, cooled it to 1400 K in 9 ps and then to 100 K, and relaxed it. r²SCAN at 500 eV (PAW, Γ point, dipole correction) then relaxed it for up to 12 steps, towards 0.12 eV/Å. Atoms tagged 0 stayed where the potentials put them, and those tagged 2 moved as one body. The undoped stacks' and crystalline oxides' values were calculated beforehand in the DFT code, with the same PAW files. A threshold shift is the vacuum step of a blank, which is the same stack with a layer of HfO₂, less this stack's.", "check_against_measurements": "This method missed its check: for six elements, differences between mean shifts were 0.32 V off, where 0.25 was allowed and predicting no change gives 0.44. That supports a large change's direction, and not its size. The other quantities are unchecked. No measured shift was compared for Ga. No measured shift was compared for Na.", "limits": "There is no silicon channel, gate metal or fixed charge, and the layer was put at the interface by hand. The potentials have no explicit long-range electrostatics. PET-MAD's energies favour large dipoles more than r²SCAN's do, so it probably exaggerates differences between layers. The slab's free faces can set its gap. The melt's height is fixed by an assumed volume for each oxide, which the added thickness mostly repeats.", "note": "This is one small glass. Its step scatters from glass to glass by 0.6 to 1.2 V, depending on the layer, so only the mean of many is a prediction. A state's shares are as the DFT code divides it among the atoms, and another division would give other shares.", "zero_of_the_shifts": "The blank only adds HfO₂ to HfO₂, which should shift nothing, yet its vacuum step lies 0.26 ± 0.05 V from that of the stack with no layer, for an unknown cause. So the zero of these shifts is unsure by about that much, and those from the blank were mostly more negative than the measured ones.", "threshold_shift_of_all_cells_V": {"mean": -1.174, "standard_error": 0.081, "cells": 125, "mean_from_the_stack_with_no_layer": -0.91}, "r2SCAN": {"vacuum_step_hafnia_less_silica_eV": 0.018, "slab_gap_eV": 3.79, "highest_filled_state_shares": {"O": 0.96, "Si": 0.0, "Hf": 0.04, "Na": 0.0, "Ga": 0.0}, "lowest_empty_state_shares": {"O": 0.57, "Si": 0.12, "Hf": 0.05, "Na": 0.13, "Ga": 0.13}, "threshold_shift_V": -1.808, "largest_force_left_eV_per_angstrom": 0.096, "dopants": {"Ga": {"effective_coordination_number": 3.92, "oxygen_bond_angstrom": 1.867, "share_of_its_oxygens_on_Si": 0.5, "share_of_its_oxygens_on_Hf": 0.62}, "Na": {"effective_coordination_number": 4.08, "oxygen_bond_angstrom": 2.342, "share_of_its_oxygens_on_Si": 0.35, "share_of_its_oxygens_on_Hf": 0.75}}, "Si_O_Si_bridges": 44, "oxygens_on_one_Si": 8, "O_O_bonds": 0}, "structure_from_the_learned_potentials": {"cell_angstrom": [10.5, 10.5, 28.0], "elements": "O O Si O Si O Si O O O O Si O Si O O Si O O O O O O Si O O O O Si O O O Si Si Si O O Si O O Si O Si O O Si Si O O Si O Si Si O Si Si O O O O O O O O O O O Si O O Si Si Hf O O Hf O Hf Hf O O O O O O Hf O Hf O O O O O Hf Hf O Hf Hf O O Hf Hf O O Hf Hf Hf O O Hf O Hf O O O O O O Hf Hf O O O Hf O Hf O O O O O O O O O O O O Hf O O O Hf Hf O Na O Ga O Na Ga Na O O Na Na O Na", "tags": "11100011000100101010111111001111011110100100110001010000101110011011010122222211221222221121222212211121121121211122221212121121112111112112112111111111111111", "positions_angstrom": [[5.92, 1.815, 9.54], [3.21, 5.869, 9.907], [0.432, 6.363, 10.924], [10.055, 2.446, 8.972], [4.059, 4.326, 6.022], [10.076, 6.903, 7.813], [3.274, 6.437, 11.437], [8.035, 1.581, 12.337], [9.13, 8.247, 5.935], [6.52, 6.773, 7.776], [8.006, 0.011, 5.867], [4.444, 8.959, 10.455], [5.602, 4.932, 5.956], [1.937, 6.441, 5.714], [0.984, 7.404, 9.784], [5.473, 0.71, 6.604], [7.036, 2.889, 12.097], [7.048, 4.171, 8.008], [7.93, 7.752, 9.986], [9.766, 10.467, 7.72], [8.813, 0.366, 10.14], [5.445, 7.96, 9.728], [3.512, 9.645, 9.328], [2.829, 0.611, 9.339], [4.879, 4.055, 9.603], [9.658, 6.992, 11.756], [3.003, 5.303, 5.176], [2.064, 6.485, 7.339], [8.781, 0.25, 11.733], [1.562, 4.887, 14.855], [2.048, 3.57, 9.363], [4.314, 5.728, 12.411], [3.913, 1.186, 6.448], [8.137, 7.671, 11.624], [6.343, 3.414, 9.323], [5.281, 10.192, 11.157], [1.702, 6.258, 11.96], [9.46, 9.825, 6.23], [7.319, 3.6, 10.636], [7.665, 1.368, 8.061], [1.809, 9.397, 5.971], [8.187, 9.273, 12.191], [6.841, 5.403, 6.953], [6.835, 9.361, 7.98], [7.094, 6.884, 12.567], [0.549, 3.358, 9.98], [6.793, 7.977, 8.835], [0.389, 10.054, 5.446], [3.007, 0.001, 5.738], [5.092, 1.291, 10.836], [3.948, 2.685, 5.729], [3.396, 4.476, 9.096], [1.074, 7.456, 8.174], [0.328, 6.162, 5.409], [9.141, 1.09, 8.736], [9.542, 6.713, 6.287], [1.056, 2.295, 15.295], [3.537, 4.511, 7.502], [3.552, 1.54, 10.466], [6.996, 4.007, 13.249], [0.02, 4.878, 10.337], [3.166, 1.264, 7.894], [1.465, 8.93, 7.534], [0.682, 2.54, 11.392], [3.566, 8.056, 11.463], [2.218, 7.992, 5.209], [2.26, 0.632, 12.712], [2.235, 3.537, 15.31], [8.254, 5.712, 6.173], [1.369, 0.459, 10.063], [6.946, 0.243, 7.11], [1.129, 0.973, 11.635], [9.908, 8.865, 22.387], [2.904, 2.368, 20.818], [8.153, 4.772, 22.814], [8.156, 0.958, 21.299], [9.902, 2.37, 20.815], [4.655, 0.958, 21.302], [4.756, 5.297, 17.148], [6.4, 1.384, 17.144], [2.904, 7.616, 20.802], [1.156, 10.01, 22.819], [8.139, 8.978, 18.906], [8.159, 10.014, 22.82], [9.906, 5.089, 20.999], [6.406, 8.867, 22.391], [6.404, 10.343, 21.01], [1.157, 6.204, 21.282], [8.279, 3.791, 18.81], [1.171, 1.201, 19.189], [4.652, 10.014, 22.824], [1.402, 8.934, 18.482], [9.911, 7.616, 20.799], [2.906, 3.621, 22.4], [6.405, 3.625, 22.395], [8.153, 2.328, 22.771], [2.891, 2.633, 18.611], [9.904, 3.622, 22.397], [9.907, 10.343, 21.003], [6.486, 6.551, 17.166], [4.824, 0.092, 17.302], [8.11, 5.236, 17.386], [4.657, 2.326, 22.775], [4.574, 3.797, 18.743], [6.4, 7.908, 18.626], [1.156, 0.957, 21.297], [9.998, 2.712, 18.863], [1.126, 6.541, 19.165], [1.155, 7.568, 22.758], [9.89, 7.777, 18.582], [1.156, 4.766, 22.815], [2.749, 0.799, 14.655], [5.151, 5.442, 15.051], [4.476, 8.964, 18.463], [6.406, 5.09, 20.994], [8.158, 7.574, 22.753], [6.401, 2.369, 20.815], [2.907, 5.086, 21.001], [2.903, 7.561, 18.688], [8.156, 6.207, 21.28], [4.712, 6.454, 19.112], [4.657, 4.77, 22.816], [8.162, 6.456, 19.145], [2.905, 8.865, 22.39], [1.143, 3.709, 18.64], [8.15, 0.031, 17.475], [1.151, 2.323, 22.772], [1.48, 10.028, 15.5], [9.645, 6.538, 17.036], [8.098, 1.231, 19.156], [6.408, 7.619, 20.801], [6.525, 9.362, 16.996], [4.483, 0.041, 15.254], [9.951, 1.426, 17.326], [2.904, 1.066, 17.168], [3.386, 2.715, 14.499], [4.659, 7.573, 22.753], [3.033, 3.799, 16.763], [6.368, 2.702, 18.68], [2.905, 10.341, 21.006], [3.182, 6.621, 16.967], [4.69, 1.256, 19.101], [4.656, 6.205, 21.28], [1.036, 0.018, 17.399], [10.307, 0.224, 12.284], [10.01, 9.596, 14.592], [6.425, 4.015, 17.072], [9.617, 2.225, 15.637], [5.568, 2.145, 12.12], [6.61, 10.081, 14.498], [5.902, 5.592, 13.378], [1.137, 5.401, 17.118], [9.812, 9.356, 17.121], [8.545, 0.75, 15.328], [9.97, 5.161, 14.261], [3.09, 6.457, 14.579], [9.161, 3.939, 16.064], [5.688, 2.988, 15.091]]}, "structure_after_r2SCAN": {"cell_angstrom": [10.5, 10.5, 28.0], "elements": "O O Si O Si O Si O O O O Si O Si O O Si O O O O O O Si O O O O Si O O O Si Si Si O O Si O O Si O Si O O Si Si O O Si O Si Si O Si Si O O O O O O O O O O O Si O O Si Si Hf O O Hf O Hf Hf O O O O O O Hf O Hf O O O O O Hf Hf O Hf Hf O O Hf Hf O O Hf Hf Hf O O Hf O Hf O O O O O O Hf Hf O O O Hf O Hf O O O O O O O O O O O O Hf O O O Hf Hf O Na O Ga O Na Ga Na O O Na Na O Na", "tags": "11100011000100101010111111001111011110100100110001010000101110011011010122222211221222221121222212211121121121211122221212121121112111112112112111111111111111", "positions_angstrom": [[5.892, 1.812, 9.47], [3.21, 5.899, 9.841], [0.458, 6.365, 10.893], [10.055, 2.446, 8.972], [4.059, 4.326, 6.022], [10.076, 6.903, 7.813], [3.295, 6.429, 11.384], [8.106, 1.587, 12.283], [9.13, 8.247, 5.935], [6.52, 6.773, 7.776], [8.006, 0.011, 5.867], [4.453, 8.957, 10.452], [5.602, 4.932, 5.956], [1.937, 6.441, 5.714], [0.995, 7.431, 9.774], [5.473, 0.71, 6.604], [7.106, 2.879, 12.026], [7.048, 4.171, 8.008], [7.983, 7.792, 9.928], [9.766, 10.467, 7.72], [8.837, 0.339, 10.117], [5.462, 7.951, 9.741], [3.528, 9.639, 9.316], [2.846, 0.606, 9.329], [4.89, 4.067, 9.602], [9.704, 7.018, 11.724], [3.003, 5.303, 5.176], [2.064, 6.485, 7.339], [8.855, 0.258, 11.709], [1.932, 5.114, 14.592], [2.053, 3.579, 9.344], [4.394, 5.716, 12.267], [3.913, 1.186, 6.448], [8.2, 7.71, 11.56], [6.34, 3.402, 9.296], [5.291, 10.194, 11.135], [1.729, 6.24, 11.91], [9.46, 9.825, 6.23], [7.372, 3.557, 10.553], [7.665, 1.368, 8.061], [1.809, 9.397, 5.971], [8.253, 9.291, 12.161], [6.841, 5.403, 6.953], [6.835, 9.361, 7.98], [7.13, 6.927, 12.439], [0.553, 3.373, 9.958], [6.793, 7.977, 8.835], [0.389, 10.054, 5.446], [3.007, 0.001, 5.738], [5.113, 1.288, 10.795], [3.948, 2.685, 5.729], [3.404, 4.478, 9.095], [1.074, 7.456, 8.174], [0.328, 6.162, 5.409], [9.141, 1.09, 8.736], [9.542, 6.713, 6.287], [1.411, 2.504, 15.025], [3.537, 4.511, 7.502], [3.579, 1.551, 10.428], [7.077, 4.032, 13.125], [0.023, 4.898, 10.288], [3.166, 1.264, 7.894], [1.465, 8.93, 7.534], [0.699, 2.567, 11.37], [3.564, 8.057, 11.454], [2.218, 7.992, 5.209], [2.372, 0.694, 12.583], [2.592, 3.749, 15.005], [8.254, 5.712, 6.173], [1.377, 0.487, 10.012], [6.946, 0.243, 7.11], [1.183, 1.01, 11.584], [10.284, 9.095, 22.052], [3.28, 2.598, 20.483], [8.529, 5.002, 22.479], [8.533, 1.188, 20.964], [10.279, 2.6, 20.48], [5.031, 1.188, 20.967], [5.084, 5.503, 16.905], [6.758, 1.603, 16.81], [3.281, 7.846, 20.467], [1.532, 10.24, 22.484], [8.504, 9.196, 18.572], [8.535, 10.244, 22.485], [10.283, 5.318, 20.664], [6.783, 9.097, 22.056], [6.781, 10.573, 20.674], [1.534, 6.434, 20.947], [8.652, 4.019, 18.5], [1.559, 1.434, 18.855], [5.029, 10.243, 22.489], [1.768, 9.164, 18.196], [10.287, 7.846, 20.464], [3.283, 3.851, 22.065], [6.782, 3.854, 22.06], [8.53, 2.558, 22.436], [3.251, 2.839, 18.288], [10.281, 3.852, 22.062], [10.284, 10.572, 20.668], [6.846, 6.768, 16.829], [5.193, 0.296, 16.988], [8.457, 5.448, 17.07], [5.034, 2.556, 22.44], [4.933, 4.0, 18.463], [6.77, 8.125, 18.287], [1.532, 1.187, 20.962], [10.365, 2.945, 18.535], [1.482, 6.764, 18.828], [1.532, 7.798, 22.422], [10.258, 7.976, 18.241], [1.533, 4.996, 22.48], [3.09, 0.993, 14.452], [5.345, 5.601, 14.858], [4.844, 9.174, 18.131], [6.782, 5.319, 20.659], [8.535, 7.804, 22.418], [6.778, 2.599, 20.48], [3.284, 5.316, 20.666], [3.262, 7.805, 18.384], [8.533, 6.437, 20.945], [5.087, 6.678, 18.79], [5.034, 5.0, 22.481], [8.545, 6.68, 18.796], [3.282, 9.095, 22.055], [1.512, 3.929, 18.315], [8.516, 0.248, 17.154], [1.528, 2.553, 22.437], [1.855, 10.163, 15.247], [10.005, 6.748, 16.653], [8.461, 1.46, 18.822], [6.784, 7.849, 20.466], [6.89, 9.574, 16.668], [4.849, 0.232, 14.947], [10.306, 1.633, 17.02], [3.27, 1.268, 16.814], [3.706, 2.911, 14.164], [5.036, 7.803, 22.418], [3.407, 3.978, 16.458], [6.74, 2.91, 18.367], [3.282, 10.571, 20.671], [3.513, 6.836, 16.689], [5.058, 1.463, 18.764], [5.033, 6.435, 20.945], [1.389, 0.226, 17.108], [10.388, 0.225, 12.227], [10.36, 9.684, 14.434], [6.775, 4.237, 16.789], [9.98, 2.418, 15.319], [5.642, 2.137, 12.05], [6.94, 10.216, 14.272], [6.012, 5.616, 13.19], [1.528, 5.614, 16.842], [10.185, 9.558, 16.816], [8.921, 0.92, 15.037], [10.353, 5.638, 14.281], [3.385, 6.783, 14.443], [9.503, 4.121, 15.773], [5.934, 3.089, 14.963]]}, "run_times": ["melt and quench of 2 cells with the learned potential PET-MAD, 64 runs (158 atoms): 2,685 to 6,241 s each on 4 vCPUs (AMD EPYC, Intel Xeon).", "r²SCAN relaxation, 125 runs (158 atoms): 138 to 780 s each on 16 vCPUs (AMD EPYC, Intel Xeon).", "HSE06 single point, 4 runs (158 atoms): 514 to 1,085 s each on 16 vCPUs (AMD EPYC, Intel Xeon)."]}